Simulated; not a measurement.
{"fragment": "CH2N", "formula": "CH2N", "covered_by": "Si*, 24 in the cell, or 17.7 a nm²", "face": "Mo₃Si(110)", "about": "Part of a network of reactions for the thermal atomic layer deposition of Mo3Si on itself. The slab was cut from the crystal at rev-vdW-DF2's lattice (a = 4.891 Å), and is 6.7 Å thick, with its lowest 44% of atoms held and Si outermost. In rev-vdW-DF2 it had the lowest surface energy of 15 endings of 5 low-index faces that aren't polar, each in its smallest cell, at chemical potentials midway between those of the film's equilibria with its two neighbouring solids. In rev-vdW-DF2's tests of this slab with Cl, CO and an adatom, a finer k-mesh than the energies' moved an energy of adsorption by up to 0.008 eV (0.5%), a wider cell (where the site was the same) by 0.005 eV (0.3%), and more held layers by 0.05 eV (3.1%), where the percentages are of those energies' mean size.", "method": "Plane-wave PAW DFT in our DFT code. rev-vdW-DF2 made the structures and vibrations, from starts that learned potentials proposed, and r²SCAN+rVV10, optB88-vdW and RPBE are single points on those structures. optB88-vdW is close kin to rev-vdW-DF2, so their agreement shows little. RPBE has no dispersion, so it binds large fragments too weakly, to the slab and to each other. A star marks what is adsorbed. Energies are electronic, with no zero-point energy unless they say so. PET-MAD ran with D3 dispersion. The slab is Mo48Si24, with its lowest 32 atoms held, in a cell of 1.35 nm² by 25 Å, with a dipole correction. Its k-mesh is 2×2 shifted for structures and 3×3 shifted for energies, which are extrapolated from a Gaussian smearing of 0.2 eV. Each energy had a search for lower electronic states. rev-vdW-DF2's also tested for a magnet, and the other methods have spin only where it found one. In a bond or a structure the slab's atoms are marked (s) and the layer's (l), and z is from the slab's highest atom under the layer alone. Atoms count as bonded within 1.22 times the sum of their covalent radii plus 0.1 Å, and hollows of different stacking aren't told apart. Wavenumbers are with the slab held still, so by the reduced mass the stretch of a bond to one of its atoms is too low, by up to about half where that atom is much the lighter. The layer is held still too, so the stretch of a heavy atom's bond to one of its light atoms can be several times too low. The layer serves as the surface. Its atoms stay near their places in the lowest arrangement found in which all touch the slab, and none of the slab's moves by over about 1.8 Å. Each energy is taken against that layer alone. Whatever the equation names is added to the whole layer. Whether such a layer would form, or last at a process's temperature, isn't tested here.", "the_layer_alone_in_rev-vdW-DF2": {"copies_by_their_bonds": {"Si to 1 Si": 7, "Si to 3 Mo and 2 Si": 5, "Si to 2 Mo and 2 Si": 4, "Si to 1 Mo": 3, "Si to 2 Mo and 1 Si": 2, "Si to 3 Mo and 1 Si": 2, "Si to 3 Mo and 3 Si": 1}, "contacts_of_bonding_length_between_copies": {"Si–Si": 40}}, "known_errors": ["Against 9 binding energies of H, O and small molecules on Ru, Rh and Ir, derived from measurements, the mean absolute error was 0.33 eV (29% of the mean size) in rev-vdW-DF2, 0.49 (43%) in r²SCAN+rVV10, 0.33 (29%) in optB88-vdW and 0.29 (25%) in RPBE. In rev-vdW-DF2, all of them were too strong. RPBE's error is mostly that of NH₃ and two alkanes, which it binds too weakly or not at all. In rev-vdW-DF2, 7 differences between them of over 0.2 eV (0.61 on average) were 25% off, and 100% had the right sign. So rev-vdW-DF2 missed our pass mark (0.2 eV and 25%, with differences under 50% off and 85% right in sign). Trends between faces are barely tested. No measured case had a halogen, a precursor or a large ligand, or was on Mo or a compound.", "That check is of clean faces. Among spectators only two values were checked, water's binding among O on Ru and CO's barrier to burning among O on Rh (with 0.44 of a layer, against the measured 0.5), and the mean absolute error was 0.18 eV (20% of the mean size) in rev-vdW-DF2, 0.33 (37%) in r²SCAN+rVV10, 0.18 (21%) in optB88-vdW and 0.27 (30%) in RPBE. These are too few for a pass.", "A lower arrangement may exist. A fragment that is no step's reactant has seldom had such a start.", "Of 161 random states and tops on covered faces, a search twice as long from another seed found one lower by over 0.1 eV for 29 (18%), by 1.12 eV at most, and only a higher one for 25. It found one for 1 of the 2 that had none.", "In 14 random cases with no spin in the narrower cells, VASP's r²SCAN+rVV10 gave the saddles' heights over their two ends within 0.008 eV of this program's on average (1.0% of their mean size), and 0.04 eV at worst."], "search": "The learned potential PET-MAD relaxed 40 starts, and then 16 changes to the lowest. Another learned potential relaxed the lowest again, with more starts. DFT relaxed 2 of the proposed structures.", "reaction": "CH4(g) + NH3(g) → CH2N* + 2.5 H2(g)", "its_energy_eV": {"covered": {"rev-vdW-DF2": 0.91, "r²SCAN+rVV10": 1.07, "optB88-vdW": 0.78, "RPBE": 1.64, "range": "0.86 eV, 78% of their mean size (0.29 eV without RPBE)", "signs": "agree"}, "clean": {"rev-vdW-DF2": 0.97, "r²SCAN+rVV10": 1.26, "optB88-vdW": 0.92, "RPBE": 1.77}}, "rise_from_the_clean_face_eV": {"rev-vdW-DF2": -0.06, "r²SCAN+rVV10": -0.19, "optB88-vdW": -0.14, "RPBE": -0.14, "range": "0.13 eV, 98% of their mean size (0.13 eV without RPBE)", "signs": "agree"}, "in_rev-vdW-DF2": {"bonded": "C to 1 Si; N to 2 Si", "bonded_on_the_clean_face": "C to 1 Mo; N to 2 Mo and 1 Si", "bonds_to_the_slab_Å": {"C1–Si(l)": [1.94], "N4–Si(l)": [1.75, 1.77]}, "own_bonds_Å": {"C1–H2": 1.1, "C1–H3": 1.1, "C1–N4": 1.47}, "bader_charge_e": -2.07, "bader_charges_e": {"C1": -0.3, "H2": 0.03, "H3": 0.02, "N4": -1.82}, "work_function_eV": {"the_layer_alone": 4.65, "with_it": 4.45}, "structure_Å": "C1 0.00 0.00 3.45; H2 -1.02 -0.38 3.64; H3 0.58 -0.12 4.38; N4 -0.06 1.42 3.05; Si(l) 0.91 -1.01 2.07; Si(l) -1.16 1.82 1.73; Si(l) 1.04 2.68 3.57"}, "doubts": ["Some of these results are doubtful; see the notes after them."], "notes_on_the_results": {"doubts": ["CH2N* moves an atom of the slab or the layer by 1.57 Å, so it doesn't simply lie on the face as that was cut."]}, "run_times": ["a search for a fragment's layers with the learned potential PET-MAD (104 atoms): 2,033 s on 16 vCPUs (AMD EPYC).", "anneals by molecular dynamics, and relaxations with a learned potential, and not DFT (96 atoms): 96 s on one shared H100.", "relaxations with a learned potential, and not DFT, 2 runs (96 to 100 atoms): 3 to 12 s each on one shared H100.", "rev-vdW-DF2 relaxation of a slab in our DFT code, 7 runs (96 to 100 atoms): 106 to 469 s each on 16 vCPUs (AMD EPYC, Intel Xeon).", "rev-vdW-DF2 single point on a slab in our DFT code, with a search for lower electronic states, 4 runs (96 to 100 atoms): 51 to 782 s each on 16 vCPUs (AMD EPYC, Intel Xeon).", "a search for a fragment's poses with the learned potential PET-MAD (100 atoms): 340 s on 16 vCPUs (AMD EPYC).", "r²SCAN+rVV10 single point on a slab in our DFT code, with a search for lower electronic states, 2 runs (96 to 100 atoms): 280 to 302 s each on 16 vCPUs (AMD EPYC, Intel Xeon).", "optB88-vdW single point on a slab in our DFT code, with a search for lower electronic states, 2 runs (96 to 100 atoms): 88 to 202 s each on 16 vCPUs (AMD EPYC, Intel Xeon).", "RPBE single point on a slab in our DFT code, with a search for lower electronic states, 2 runs (96 to 100 atoms): 57 to 63 s each on 16 vCPUs (AMD EPYC, Intel Xeon).", "rev-vdW-DF2 force constants of an adsorbate by finite differences in our DFT code (100 atoms): 553 s on 16 vCPUs (AMD EPYC)."]}